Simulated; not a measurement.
{"formula": "AgGaSe2", "space_group": "I-42d", "property": "point defect", "of": {"defect": "interstitial Se"}, "method": {"name": "r²SCAN+rVV10 supercell at one k-point, searched from several starting structures in PBEsol, corrected for its size, and set against HSE06's band edges", "program": "VASP 6.6.1, with our DFT code for the band edges and the permittivity, and pydefect 0.10.1 for the correction"}, "notes": ["Charges from +2 to −2 were calculated, in a supercell of 48 atoms whose images lie 10.9 Å apart. There, at one mean-value k-point, away from Γ, VASP relaxed 16 defect structures with PBEsol, and then, with r²SCAN+rVV10, the best at each charge that the defect held. A relaxation stops, often at its first step in the second functional, once it is predicted to gain under 4 meV more in the first or 8 meV in the second, and that gain is counted. One that runs out of steps may have up to 50 meV left. The size correction (after Kumagai and Oba) uses a static permittivity of 10.4.", "The remaining notes are on the crystal's structure and ground state.", "r²SCAN+rVV10 puts Cu's and Ag's filled d levels too high, so such a compound's gap is typically 0.6 to 1.1 eV too narrow, and can close."], "caution": "Some of these results are doubtful; see the notes after them.", "values": {"host_band_gap_eV": 1.44, "stable_charges": [1, 0], "transition_levels": [{"charges": "+1/0", "above_valence_band_eV": 0.32, "below_conduction_band_eV": 1.12}], "formation_energy_with_fermi_level_at_valence_band_top_eV": {"+2": 1.56, "+1": 1.25, "0": 1.57, "-1": 3.65, "-2": 5.3}, "formation_energy_with_fermi_level_in_mid_gap_eV": 1.57, "growth_for_these_energies": {"favours_the_defect": "most", "chemical_potentials_from_elements_at_0_K_eV": {"Se": 0.0}, "in_equilibrium_with": ["elemental Se"]}, "opposite_growth": {"chemical_potentials_from_elements_at_0_K_eV": {"Se": -0.65}, "in_equilibrium_with": ["elemental Ag", "solid Ga₂Se₃ from the Materials Project"], "adds_to_formation_energy_eV": 0.65}, "unpaired_electrons": {"+1": 1, "0": 0}, "capture_of_a_carrier": {"charge_before": 1, "captures": "electron", "zero_phonon_line_eV": 1.12, "relaxation_energy_eV": 0.09, "mean_phonon_energy_meV": null, "huang_rhys_factor": null, "classical_barrier_to_nonradiative_capture_eV": null, "emission_peak_if_radiative_eV": 1.03, "emission_width_at_300_K_eV": 0.16}}, "structure": {"cell": {"a": 5.989, "c": 10.916}, "sites": [["Ag", "4a", 0, 0, 0], ["Ga", "4b", 0, 0, 0.5], ["Se", "8d", 0.2813, 0.25, 0.125]], "relaxed_in": "r²SCAN+rVV10", "starting_structure": "a calculated one from the Open Quantum Materials Database"}, "ground_state": {"method": "r²SCAN+rVV10", "program": "our DFT code", "energy_above_hull_meV_per_atom": 0, "magnetic_order": "none"}, "notes_on_the_results": {"notes": ["Aligned by the mean electrostatic potential, HSE06's valence-band top lies 0.35 eV below r²SCAN+rVV10's, and its conduction-band bottom 0.27 eV above r²SCAN+rVV10's, whose gap is 0.82 eV with the supercell's settings. Unless it is said below, a deep level stays put while those edges move, so its depth changes by that edge's shift.", "At a charge of 0, it has 1 Se at 2.32 Å, 1 Ga at 2.35 Å and 1 Ag at 2.70 Å, and one Se atom has moved 1.3 Å away from it. At a charge of +1, with one unpaired electron and 41% of the atoms' spin on two Se, it has 1 Se at 2.29 Å, 1 Ga at 2.43 Å and 1 Ag at 2.66 Å, and one Se atom has moved 1.2 Å away from it.", "At a charge of +2 it or the atoms near it can rearrange, but the best such structure that was found misses being stable by 0.31 eV where it comes nearest: it has 1 Se at 2.25 Å and 2 Ag at 2.63 to 2.68 Å, and 2 Ag atoms have moved 0.8 to 0.9 Å away from it.", "At a charge of +1 the defect can capture an electron from the conduction-band bottom, which frees 1.12 eV. The atoms then move, by 9.3 amu^½ Å in mass-weighted distance, and give 0.09 eV to phonons, so the emission peaks at 1.03 eV. Of that relaxation, 0.06 eV is the correction for the cell's size, mostly for the ions' polarisation beyond it. The motion and its forces are only those within the cell. They relax too little within the cell for the phonons' energy to be told from noise, but by a classical estimate the band is 0.16 eV wide at half its height at 300 K. As it came, that energy is 39 meV, for a Huang–Rhys factor of 2.3, which is only for information. The two states' parabolas cross 2.9 eV up, which is the classical barrier to capture without light. Any error in HSE06's gap passes into these energies. With so little relaxation the barrier can't be told from noise either. In our tests in GaN, this method's emission peaks were 0.15 to 0.9 eV too low.", "The level (+1/0) lies inside r²SCAN's own valence band, and would leave the gap if it moved with that edge to HSE06's. Each charge's spin was chosen at a k-point that splits degenerate levels, and in PBEsol unless another came close there, so a higher one may be the true one. Only its likeliest places were calculated, so a lower one may have been missed. Only the nearest neighbours are listed, so longer bonds may be left out.", "The remaining notes are on the crystal's structure and ground state.", "The crystal's relaxation began in space group Cc with 8 atoms in the primitive cell, and ended within 0.03 Å of the higher symmetry of space group I-42d.", "An estimate puts this formula's other structure higher. It rests on a stored DFT result in our DFT code's r²SCAN+rVV10."], "on_the_method": {"known_error": "This sort of defect wasn't checked systematically, but donors' levels deeper than 0.1 eV were 0.4 eV from measured ones on average, and anion vacancies' 0.6 eV; formation energies were 0.5 eV off for Schottky and Frenkel pairs, nearly all in halides, and a like calculation of neutral oxygen vacancies was 0.8 eV off."}}, "run_times": {"this_property": ["Our DFT code, r²SCAN single point, 2 runs (8 atoms): 10 s (60 k-points) and 26 s (200 k-points) on 4 vCPUs (AMD EPYC).", "Our DFT code, r²SCAN single point with band energies (8 atoms, 120 k-points, bands at 172 k-points): 15 s on 16 vCPUs (AMD EPYC).", "Our DFT code, r²SCAN single point with band energies, 2 runs (8 atoms): 17 s (5×5×5 k-mesh, bands at 4 k-points) and 19 s (120 k-points, bands at 5 k-points) on 4 vCPUs (AMD EPYC).", "Our DFT code, HSE06 single point with band energies (8 atoms, 75 k-points, bands at 3 k-points): 1.8 min on 16 vCPUs (AMD EPYC).", "Our DFT code, r²SCAN DFPT Γ-point phonons, permittivity and Born charges with their ground state (8 atoms, 120 k-points, further k-points of its own for the field's response): 1.8 min on 16 vCPUs (AMD EPYC).", "pydefect, finite-size charge corrections, 16 runs: 2 to 3 s each on 4 vCPUs, summing to 37 s.", "Its runs, timed or not, include those on the perfect crystal, and any on an element, but not those behind its hull of competing phases."]}}